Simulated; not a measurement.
{"formula": "CoIn2TeO8", "space_group": "Cmmm", "property": "relaxed structure and formation energy", "method": {"name": "r²SCAN+U (U = 2.3 eV on Co)", "program": "dft", "known_error": "On oxides and halides with a U in our tests, it missed measured formation enthalpies by 0.03 eV per atom and volumes by 1% on average. Its competing phases and elements may have used any of our builds. Put on one zero, their energies agreed within 0.13 meV per atom in nine of ten, but about one magnetic run in fifty ended in another state."}, "notes": ["The values with spin–orbit coupling rest on a further run, with no atom moved and the spins started along c. All the others leave it out.", "The hull is built from a list of measured and predicted phases of these elements, in the same method. Most of those were relaxed by a learned potential and then loosely by DFT, which in a few left the potential's cell as it was.", "The energies of the metals with a U, and of O₂, F₂ and Cl₂, each have a shift that is fitted to measured formation enthalpies.", "The states at the Fermi level are averaged over about 0.1 eV.", "A label such as O1 counts that element's sites, in the structure's order.", "Our list of phases has no other structure of this formula, so none was compared.", "r²SCAN+U can choose the wrong magnetic order, or give one to a crystal that really has none."], "caution": "Some of these results are doubtful; see the notes after them.", "values": {"formation_energy_eV_per_atom": -1.368, "energy_above_hull_meV_per_atom": 147, "band_gap_eV": 0.0, "states_at_fermi_level_per_eV_per_atom": 0.2, "unenhanced_sommerfeld_coefficient_mJ_per_K2_per_mol_of_atoms": 0.47, "density_g_per_cm3": 6.43, "volume_Å3_per_atom": 11.71, "magnetic_order": "antiferromagnetic", "kind_of_order_is_decided_in_this_method": false, "net_moment_μB_per_formula_unit": 0.0, "formation_energy_with_spin_orbit_eV_per_atom": -1.36, "band_gap_with_spin_orbit_eV": 0.0, "states_at_fermi_level_with_spin_orbit_per_eV_per_atom": 0.2, "dimensions_of_bonding": 3, "is_polar": false, "nearest_neighbours_Å": {"Co–O": 1.8, "Te–O": 1.9, "In–O": 2.1}, "neighbours": {"Co": "6 O (2 at 1.80 and 4 at 2.07 Å, the nearest two 180° apart) [CoO₆ octahedron, uneven bonds, angles 74 to 106°]", "In": "6 O (2 at 2.10, 2 at 2.13 and 2 at 2.17 Å) [InO₆ octahedron, angles 80 to 97°]", "Te": "6 O (2 at 1.90 and 4 at 1.95 Å) [TeO₆ octahedron, angles 79 to 101°]", "O1": "1 Co at 1.80 Å and 2 In at 2.13 Å", "O2": "1 Te at 1.90 Å and 2 In at 2.10 Å", "O3": "1 Te at 1.95 Å, 1 Co at 2.07 Å and 1 In at 2.17 Å"}, "shortest_distances_of_other_pairs_Å": {"In–In": 3.11, "Co–In": 3.6}, "lowest_mixture_of_other_formulas": [{"formula": "In2TeO6", "space_group": "P321", "share_of_atoms": 0.75, "formation_energy_eV_per_atom": -1.68, "structure_is_from": "the Materials Project"}, {"formula": "Co3O4", "space_group": "Fd-3m", "share_of_atoms": 0.194, "formation_energy_eV_per_atom": -1.309, "structure_is_from": "the Materials Project"}, {"formula": "O2", "share_of_atoms": 0.056}], "energy_above_that_mixture_meV_per_atom": 147}, "structure": {"cell": {"a": 6.502, "b": 6.831, "c": 6.328}, "sites": [["Co", "2a", 0, 0, 0], ["In", "4l", 0, 0.5, 0.2456], ["Te", "2d", 0, 0, 0.5], ["O", "4g", 0.2763, 0, 0], ["O", "4h", 0.2918, 0, 0.5], ["O", "8n", 0, 0.1821, 0.2625]], "relaxed_in": "r²SCAN+U (U = 2.3 eV on Co)", "before_relaxation": {"source": "a guess, made by putting other elements into a known structure and scaling its cell", "space_group": "Cmmm", "cell": {"a": 6.65, "b": 7.023, "c": 6.289}, "sites": [["Co", "2a", 0, 0, 0], ["In", "4l", 0, 0.5, 0.2406], ["Te", "2d", 0, 0, 0.5], ["O", "4g", 0.3005, 0, 0], ["O", "4h", 0.3066, 0, 0.5], ["O", "8n", 0, 0.1872, 0.2512]]}}, "notes_on_the_results": {"notes": ["DFT reaches this structure both by itself and after a learned potential has taken the relaxation's first steps. No distortion of lower symmetry was looked for, except any that an order of spins or orbitals brings, so the crystal may be unstable against one.", "Through its 6 O, Co shares edges with 2 Te, and corners with 8 In. Through its 6 O, In shares edges with 2 In, and corners with 4 Co and 4 Te. Through its 6 O, Te shares edges with 2 Co, and corners with 8 In.", "The formation energy is relative to Co's fitted energy, tetragonal In, trigonal Te and O₂'s fitted energy.", "The magnetic order is undecided, since the lowest states are too close to rank with confidence.", "Occupations of the d shells' natural orbitals, out of 1 for each spin, with U = 2.3 eV on Co: Co, majority 1.00 × 3, 0.98, 0.77 and minority 0.99, 0.43, 0.29, 0.23 × 2.", "The electrons with a U may settle in several states, and this is the lowest that a search found in this cell.", "The crystal comes out as a metal with its U, which suits insulators: a U favours moments, and an order of charges or orbitals that would open a gap can be missed."]}, "run_times": {"relaxation_and_ground_state": ["The learned potential PET-OMat, first guess at the structure, which DFT may not use (12 atoms): 11 s on 4 vCPUs (AMD EPYC).", "r²SCAN+U single point, 36 runs: from 10 s (24 atoms, 3×3×3 k-mesh, spin-polarised, light settings) to 35 s (12 atoms, 300 k-points, spin-polarised) on 4 vCPUs (AMD EPYC), summing to 11 min.", "r²SCAN+U single point, 27 runs (spin-polarised): from 9 s (24 atoms, 72 k-points, light settings) to 82 s (48 atoms, 192 k-points) on 16 vCPUs (AMD EPYC), summing to 9.3 min.", "r²SCAN+U search for the lowest filling of the orbitals, 5 runs (3×3×3 k-mesh, spin-polarised, light settings): from 24 s (24 atoms) to 2.1 min (12 atoms) on 4 vCPUs (AMD EPYC), summing to 5.5 min.", "r²SCAN+U relaxation, 9 runs: from 13 s (12 atoms, 256 k-points, 7 steps) to 62 s (48 atoms, 84 k-points, spin-polarised, 5 steps) on 16 vCPUs (AMD EPYC), summing to 4.7 min.", "r²SCAN+U single point with band energies (24 atoms, 336 k-points, bands at 164 k-points, spin-polarised): 96 s on 16 vCPUs (AMD EPYC).", "r²SCAN+U single point with density of states (24 atoms, 90 k-points, 720-point k-mesh for the density of states, spin-polarised): 43 s on 16 vCPUs (AMD EPYC).", "r²SCAN+U+SOC single point with density of states (24 atoms, 90 k-points, 720-point k-mesh for the density of states): 8.8 min on 16 vCPUs (AMD EPYC).", "Together these used 7.8 vCPU-hours."]}}